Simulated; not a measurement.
{"formula": "Ca2TiWO6", "space_group": "P-1", "property": "effective masses", "method": {"name": "r²SCAN+U without spin–orbit coupling or phonons, as the bare bands' conductivity masses, averaged over each edge's carriers at 300 K", "program": "The DFT code and BoltzTraP2 26.3.1"}, "notes": ["A carrier's mass is the harmonic mean over directions.", "The distance to the next band is the least at one k-point, among the states within 0.1 eV of the edge.", "Spin–orbit coupling on its heavy atoms can change the masses markedly.", "The moments are held in their order, which a real crystal may have lost at 300 K. Another order, even of nearly the same energy, can halve or double a heavy mass.", "These masses can depend strongly on the U, and with the same U two codes differed by a quarter in one of our tests. Real carriers in such a crystal may hop as small polarons, which are left out.", "The remaining notes are on the crystal's structure and ground state.", "The gap in r²SCAN+U may be too narrow, but a U on Mo or W can also open a gap in a crystal that is really a metal.", "The magnetic orders were compared without spin–orbit coupling, which is strong on W, and can change which is lowest.", "r²SCAN+U can choose the wrong magnetic order, or give one to a crystal that really has none.", "With a U, an order of the d orbitals can distort a crystal far more than it really does."], "caution": "Some of these results are doubtful; see the notes after them.", "values": {"electron_mass_mₑ": 0.76, "electron_masses_by_direction_mₑ": {"at 21° from [1−10]": 0.51, "at 21° from [110]": 0.55, "normal to the ab plane": 5.2}, "electron_density_of_states_mass_mₑ": 1.1, "effective_density_of_conduction_states_at_300_K_per_cm3": 2.7e+19, "distance_to_the_next_conduction_band_of_its_spin_eV": 0.35, "hole_mass_mₑ": 3.5, "hole_masses_by_direction_mₑ": {"at 3° from the normal to the ab plane": 1.9, "at 3° from [110]": 4.0, "at 4° from [1−10]": 12}, "hole_density_of_states_mass_mₑ": 7.3, "effective_density_of_valence_states_at_300_K_per_cm3": 5e+20, "distance_to_the_next_valence_band_of_its_spin_eV": 0.0}, "structure": {"cell": {"a": 5.436, "b": 5.454, "c": 5.48, "alpha": 118.98, "beta": 119.63, "gamma": 90.34}, "sites": [["Ca", "2i", 0.2447, 0.7659, 0.5108], ["Ti", "1a", 0, 0, 0], ["W", "1e", 0.5, 0.5, 0], ["O", "2i", 0.1947, 0.1934, 0.4855], ["O", "2i", 0.2358, 0.3419, 0.0829], ["O", "2i", 0.3088, 0.8128, 0.0084]], "relaxed_in": "r²SCAN+U (U = 1.4 eV on Ti and 3 eV on W)", "starting_structure": "a calculated one from the Alexandria database"}, "ground_state": {"method": "r²SCAN+U", "program": "dft", "energy_above_hull_meV_per_atom": 70, "magnetic_order": "antiferromagnetic"}, "notes_on_the_results": {"notes": ["The real crystal may be a metal, without these band edges.", "The magnetic cell is twice as large as the crystal's primitive cell. That folds the bands, so the next band can be the same one, brought from another wavevector.", "The remaining notes are on the crystal's structure and ground state.", "The crystal's relaxation began in space group C2/m with 10 atoms in the primitive cell, and didn't keep that symmetry.", "Another structure of this formula, one from the Materials Project in space group P2_1/c, lies 19 meV per atom below the crystal.", "The lowest calculated mixture of competing phases rests on the fitted energy of W, with which that metal's compounds are usually off by 0.1 eV for each of its atoms, and seldom by over 0.3. Alloys and other metal-rich compounds of W are left out in r²SCAN+U, and one of them might lower the mixture."], "on_the_method": {"known_error": "We have no test on magnets or on bands as narrow as its holes', whose masses depend strongly on the functional and the U, and whose real carriers often hop as small polarons."}}, "run_times": {"this_property": ["r²SCAN+U single point with band energies, 5 runs (20 atoms, 450 k-points, spin-polarised): from 1.7 min (bands at 110 k-points) to 4.5 min (bands at 305 k-points) on 16 vCPUs (Intel Xeon), summing to 13 min.", "BoltzTraP2, band interpolation and Boltzmann transport (20 atoms, 8 bands, 636 irreducible k-points): 8 s on 4 vCPUs (AMD EPYC).", "Together these used 3.5 vCPU-hours."]}}